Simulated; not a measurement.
{"formula": "K2Au2USe4", "space_group": "C2/m", "property": "relaxed structure and formation energy", "method": {"name": "r²SCAN+rVV10", "program": "dft", "known_error": "On compounds of Pa to Cm in our tests, with or without rVV10, it missed over 50 measured formation enthalpies by 0.07 to 0.08 eV per atom and 147 volumes by 2.2% on average. Its competing phases and elements may have used any of our builds. Put on one zero, their energies agreed within 0.13 meV per atom in nine of ten, but about one magnetic run in fifty ended in another state."}, "notes": ["A learned potential took the relaxation's first steps, and DFT finished it. No distortion of lower symmetry was looked for, except any that an order of spins or orbitals brings, so the crystal may be unstable against one.", "The hull is built from a list of measured and predicted phases of these elements, in the same method. Most of those were relaxed by a learned potential and then loosely by DFT, which in a few left the potential's cell as it was.", "In our tests the cohesive energies of 22 transition metals missed by 0.4 eV per atom on average, and a compound carries its elements' errors in proportion.", "In our tests the cohesive energies of Th to Cm missed by up to 1 eV per atom.", "A label such as Se1 counts that element's sites, in the structure's order.", "The formation energy is relative to bcc K, fcc Au, α-U and trigonal Se.", "Our list of phases has no other structure of this formula, so none was compared.", "A partly filled 5f shell has several states in r²SCAN, and a calculation can end in one that is up to 0.1 eV per atom above the lowest, with another gap and another ranking of the magnetic orders.", "The moments on uranium are the spins alone, without the orbital moment, which opposes the spin and is usually as large or larger. The real moments on uranium, and their order, may be quite different, or they may vanish.", "Uranium has no stable isotope, so this crystal is radioactive.", "The calculation leaves out spin–orbit coupling, which may narrow its gap.", "r²SCAN+rVV10 can choose the wrong magnetic order, or give one to a crystal that really has none."], "structure": {"cell": {"a": 15.082, "b": 4.18, "c": 7.916, "beta": 110.44}, "sites": [["K", "4i", 0.1333, 0, 0.5786], ["Au", "4i", 0.3211, 0, 0.0124], ["U", "2a", 0, 0, 0], ["Se", "4i", 0.1963, 0, 0.2104], ["Se", "4i", 0.4904, 0, 0.2468]], "relaxed_in": "r²SCAN+rVV10", "before_relaxation": {"source": "a calculated one from the Alexandria database", "space_group": "C2/m", "cell": {"a": 15.32, "b": 4.211, "c": 8.052, "beta": 110.19}, "sites": [["K", "4i", 0.1347, 0, 0.5821], ["Au", "4i", 0.3211, 0, 0.0104], ["U", "2a", 0, 0, 0], ["Se", "4i", 0.1932, 0, 0.2076], ["Se", "4i", 0.4904, 0, 0.2409]]}}, "values": {"formation_energy_eV_per_atom": -1.048, "energy_above_hull_meV_per_atom": 47, "cohesive_energy_eV_per_atom": 3.97, "band_gap_eV": 0.39, "gap_is_direct": false, "least_direct_gap_eV": 0.47, "density_g_per_cm3": 7.29, "volume_Å3_per_atom": 25.98, "magnetic_order": "ferromagnetic", "kind_of_order_is_decided_in_this_method": true, "net_moment_μB_per_formula_unit": 2.0, "dimensions_of_bonding": 3, "is_polar": false, "nearest_neighbours_Å": {"Au–Se": 2.58, "U–Se": 2.85, "K–Se": 3.28}, "neighbours": {"K": "7 Se at 3.28 to 3.46 Å", "Au": "4 Se (1 at 2.58, 2 at 2.69 and 1 at 2.84 Å), 2 Au at 2.95 Å and 2 U at 3.44 Å [AuSe₄ tetrahedron, uneven bonds, angles 102 to 116°]", "U": "6 Se (2 at 2.85 and 4 at 2.90 Å) and 4 Au at 3.44 Å [USe₆ octahedron, angles 84 to 96°]", "Se1": "3 Au (2 at 2.69 and 1 at 2.84 Å), 1 U at 2.85 Å and 3 K (2 at 3.28 and 1 at 3.37 Å)", "Se2": "1 Au at 2.58 Å, 2 U at 2.90 Å and 4 K (2 at 3.40 and 2 at 3.46 Å)"}, "shortest_distances_of_other_pairs_Å": {"K–Au": 3.61, "K–K": 3.77}, "lowest_mixture_of_other_formulas": [{"formula": "K2USe3", "space_group": "C2/m", "share_of_atoms": 0.333, "formation_energy_eV_per_atom": -1.606, "structure_is_by_analogy": true}, {"formula": "KAuUSe3", "space_group": "Cmcm", "share_of_atoms": 0.333, "formation_energy_eV_per_atom": -1.224, "structure_is_from": "OQMD"}, {"formula": "KAuSe2", "space_group": "P4/mbm", "share_of_atoms": 0.222, "formation_energy_eV_per_atom": -0.683, "structure_is_from": "the Materials Project"}, {"formula": "Au", "share_of_atoms": 0.111}], "energy_above_that_mixture_meV_per_atom": 47}, "notes_on_the_results": {"notes": ["Through its 4 Se, Au shares edges with 2 Au and 2 U, and corners with 2 Au (Au–Se–Au 102°) and 1 U. Through its 6 Se, U shares edges with 4 Au and 2 U, and corners with 2 Au. That count leaves out K.", "The band gap is indirect, from Γ to the zone-boundary point k = (1, 0, 0). Both edges of the gap belong to the majority spin. The least direct gap within one spin lies at a point near k = (0.31, 0, −0.08). r²SCAN puts the filled 5f levels of uranium too high and the empty ones too low, so the real gap may be much wider than r²SCAN's. Here k is in the reciprocal axes of the conventional cell.", "Its bands and formation energy have no values with spin–orbit coupling, since the further runs for that didn't find the crystal's gap again, even without the coupling. In r²SCAN+rVV10 their gaps are 0.32 eV with it and 0.52 eV without it, on their own k-mesh."]}, "run_times": {"relaxation_and_ground_state": ["The learned potential PET-OMat, first guess at the structure, which DFT may not use (9 atoms): 9 s on 4 vCPUs (Intel Xeon).", "r²SCAN+rVV10 single point, 3 runs (9 atoms): from 17 s (80 k-points, light settings) to 41 s (48 k-points, spin-polarised) on 4 vCPUs (Intel Xeon), summing to 97 s.", "r²SCAN+rVV10 single point, 15 runs (spin-polarised): from 7 s (9 atoms, 98 k-points, light settings) to 5.1 min (36 atoms, 48 k-points, light settings) on 16 vCPUs, summing to 17 min.", "r²SCAN+rVV10 relaxation, 2 runs (9 atoms, spin-polarised): 50 s (200 k-points, 4 steps) and 6.3 min (80 k-points, 10 steps) on 16 vCPUs.", "r²SCAN+rVV10 relaxation, 3 runs (spin-polarised): from 16 min (9 atoms, 288 k-points, 7 steps) to 56 min (36 atoms, 72 k-points, 5 steps) on 32 vCPUs, summing to 1.7 h.", "r²SCAN+rVV10 relaxation, with its SCF unconverged, 3 runs (spin-polarised): from 4.3 min (9 atoms, 288 k-points) to 25 min (36 atoms, 72 k-points) on 16 vCPUs (Intel Xeon), summing to 38 min.", "r²SCAN+rVV10 single point with band energies, 3 runs (9 atoms, spin-polarised): from 19 s (60 k-points, bands at 13 k-points) to 50 s (288 k-points, bands at 178 k-points) on 16 vCPUs (Intel Xeon), summing to 98 s.", "r²SCAN+rVV10 single point with band energies, 3 runs (9 atoms, 288 k-points, spin-polarised): from 56 s (bands at 32 k-points) to 1.9 min (bands at 11 k-points) on 16 vCPUs, summing to 4.0 min.", "r²SCAN+rVV10+SOC single point with band energies, 2 runs (9 atoms, 60 k-points): 19 s (with a search for the band edges over many further k-points) and 64 s (bands at 13 k-points) on 16 vCPUs.", "Together these used 73 vCPU-hours."]}}